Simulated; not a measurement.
{"what": "the Si 2p and O 1s XPS lines at a defect", "defect": "a vacancy of O", "place": "2.6 Å into the amorphous SiO₂ from interface 2, Si(110) under SiO₂", "stack": "SiO₂ on Si(110)", "series": ["XPS lines: the O vacancy in a stack of SiO₂ on Si(110), by its depth at interface 2, Si(110) under SiO₂"], "model": "The clean cell has 231 atoms and is 10.9 × 11.5 Å in the plane. It repeats 19 Å of Si and 12 Å of amorphous SiO₂, with no vacuum. In the plane the Si has r²SCAN's lattice constant (a = 5.444 Å). The film is one small, fully bonded network of about 2.3 g/cm³, which stands in for the glass. The channel's atoms with one, two and three bonds to O number 10, 1 and 0 at interface 1, and 10, 0 and 0 at interface 2. The cell is one of 48 networks that were annealed by switching bonds under a model of springs, with six H atoms on chosen sorts of site. The learned potential PET-MAD relaxed the lowest, and r²SCAN chose among eight for a low energy, a clean gap, a small field in the channel and a usual density. The cell was aged until 47 anneals and pushes with PET-MAD proposed nothing that r²SCAN put 0.01 eV lower. r²SCAN then relaxed its atoms and its period. A real interface has many local structures, and this is only one.", "method": "XPS binding energies by ΔSCF in VASP 6.6.1, with plane waves to 420 eV and PAW potentials, in the screened hybrid HSE06, the meta-GGA r²SCAN and the GGA PBEsol, each self-consistent. A binding energy is the total energy with one core electron taken from one atom, less the ground state's, with the atoms held. The valence electrons relax about the hole. The hole is spherical and has no spin, and the other core electrons are frozen, so there are no multiplets, spin–orbit splittings, satellites or widths. The structures were relaxed beforehand in our DFT code's HSE06. The runs have the one k-point (¼, ¼, ¼). The electron leaves the cell, and the hole's periodic images are removed by this study's own solution of Komsa and Pasquarello's model, with the layers' calculated optical permittivities. That leaves a lone hole at its nearest interface, with the thick layer on each side going on for ever, and with any layer of under 8.5 Å between them as it is. No layer has free carriers. The defect has the lowest form that a search found near its site, from starts that were built by rule or proposed by learned potentials. It's named as it was built, and its bonds show what it became. Only a few of the added and near atoms have a hole. Most near ones were picked for a bond to an added atom or for the largest change of their potential in our DFT code, so they aren't typical. Each charge has the spin that a search for lower electronic states found in our DFT code, and keeps it with the hole. Of the charges that stayed at the defect, those given are up to three that HSE06 has lowest as the Fermi level crosses the gap of Si, with the one at its top, and the neutral one of a bare O vacancy. None under −4 was tried, and those over +4 only for some impurities and added protons. The defect's own images are removed by that model too, with static permittivities, and its cell is lined up with the clean stack at the far atoms. The PAW files are H, O and Si_GW. VASP's warning from BRMIX comes once, as a charged cell's run starts from neutral atoms' densities, and is harmless there. Where mixing didn't settle, a run went on by direct minimisation, and any error from FEXCP is that first try's.", "known_errors": "Against measurements, this study's HSE06 values (r²SCAN's at metals) were off on average by 0.32 eV (28.4%) in 55 shifts of atoms at interfaces or defects (with the right sign in 50 of the 51 of 0.3 eV or more), 0.33 eV (12.1%) in 16 shifts between layers (with the right sign in 16 of the 16 of 0.3 eV or more) and 0.42 eV (42% of a typical shift of 1 eV) in 38 lines counted from another element's or from a metal's Fermi level. Our marks are 25% with nine right signs in ten for each of the first two groups, and 0.5 eV for the third. By those, the first misses. Without GeO₂'s values, whose miss led us to change Ge's PAW file, the first group was 0.29 eV (26.6%) off, and the first misses. 49 more measured values have no calculated one. A measured peak's assignment to a bonding is itself often inferred, and some were measured on another shell, as Ga's and Ge's 3d. Of the shifts in the first two groups, Si's 36 were 0.20 eV (10.8%) off; O's 12 were 0.50 eV (32.1%) off. As a test of the frozen core, HSE06's shifts between gas molecules were set against all-electron ΔSCF in PySCF: Si 2p was, on average over 5 shifts, 0.26 eV (12%) too large; O 1s was, on average over 15 shifts, 0.02 eV (1%) off. In r²SCAN, a cell of twice the area moved six shifts in three clean stacks by up to 0.04 eV (4% of a shift of 1 eV), and a 4 × 4 mesh of k-points by up to 0.01. A shift between two layers includes this model's interface dipole. Its error can only be judged from the band offsets, which have the functional's own error too. In our DFT code's HSE06 its barrier for holes from Si into amorphous SiO₂, as a mean over its interfaces, is 0.91 eV (20%) under the median of 4 laboratories' measurements. Over this study's defects the size checks average 0.02, 0.03 and 0.07 eV at charges 0, ±1 and ±2 (about 9, 3 and 6% of the initial-state changes), though far-reaching forms have none. At ±3 and ±4, where few have one, the correction for the defect's images averages 0.4 eV (25%). No higher charge has one, so those are the least sure. ", "conventions": "A shift is positive where the binding energy is higher, and counts from a layer's mean line in the clean stack: Si 2p from that of the Si and O 1s from that of the amorphous SiO₂. A mean line is that of the layer's regular inner atoms, with their mean initial state and the mean screening of up to three of them. A shift's initial-state part is that of the core's Kohn–Sham level in the ground state, and its final-state part is the rest, which comes from how the hole is screened. Each binding energy is calculated as a difference from the same line in a gas, and put on an absolute scale by the measured Si 2p at 107.3 eV in SiH₄ (as given in Ozaki, arXiv:1607.05544, 2016) and O 1s at 539.9 eV in H₂O (as given in Huang, J. Chem. Theory Comput., 20, 7990, 2024). A shift uses no measured value. The valence edge of Si is its bulk's, at the layer's middle in the clean stack, in each functional's own bands, and a crystal's includes spin–orbit coupling. Its distance from this cell's last filled level is our DFT code's, with r²SCAN's for PBEsol. A measurement from the Fermi level is higher by that level's height over the edge. An IAO charge is an atom's charge in our DFT code's intrinsic atomic orbitals, in HSE06, without the hole. Atoms keep their numbers in the clean stack. A depth counts from the plane that divides two layers, which an interface's own atoms can lie on either side of. Both interfaces are Si(110) under SiO₂. Added atoms follow the last. A change is an atom's binding energy with the defect, less its own in the clean stack. Places in Å count from the defect's centre, with z across the layers. A size check is what a cell of twice the area, relaxed again, would add to a line's initial-state part, going by the potential at that atom in our DFT code's HSE06. The values don't include it.", "mean_lines_of_the_clean_stack": [{"line": "Si 2p", "layer": "Si", "inner_atoms": 72, "of_which_a_hole_counts_in_the_mean": 1, "shift_eV": "the zero", "Si 2p binding energy from the valence edge of Si, eV": {"HSE06": 99.14, "r²SCAN": 99.28, "PBEsol": 99.59}, "standard_deviation_of_their_initial_state_shifts_in_PBEsol_eV": 0.04, "slope_of_the_layer's_initial_state_shifts_along_z_in_PBEsol_eV_per_nm": 0.02, "part of the line that is screening by the other layers, in the continuum model, eV": 0.02}, {"line": "Si 2p", "layer": "amorphous SiO₂", "inner_atoms": 17, "of_which_a_hole_counts_in_the_mean": 3, "shift_eV": {"HSE06": 3.9, "r²SCAN": 4.02, "PBEsol": 3.65}, "Si 2p binding energy from the valence edge of Si, eV": {"HSE06": 103.04, "r²SCAN": 103.3, "PBEsol": 103.24}, "standard_deviation_of_their_initial_state_shifts_in_PBEsol_eV": 0.13, "slope_of_the_layer's_initial_state_shifts_along_z_in_PBEsol_eV_per_nm": 0.04, "part of the line that is screening by the other layers, in the continuum model, eV": -0.26}, {"line": "O 1s", "layer": "amorphous SiO₂", "inner_atoms": 34, "of_which_a_hole_counts_in_the_mean": 3, "shift_eV": "the zero", "O 1s binding energy from the valence edge of Si, eV": {"HSE06": 532.06, "r²SCAN": 532.38, "PBEsol": 532.55}, "standard_deviation_of_their_initial_state_shifts_in_PBEsol_eV": 0.11, "slope_of_the_layer's_initial_state_shifts_along_z_in_PBEsol_eV_per_nm": 0.04, "part of the line that is screening by the other layers, in the continuum model, eV": -0.22}], "the_same_atoms_in_the_clean_stack": [{"atom": "Si146", "place": "2.2 Å into the amorphous SiO₂ from interface 2", "bonds_angstrom": {"O187": 1.601, "O184": 1.612, "O199": 1.618, "O192": 1.619}, "iao_charge": 1.82, "Si 2p shift, eV": {"HSE06": 3.33, "r²SCAN": 3.45, "PBEsol": 3.08}, "parts_of_PBEsol's_shift_eV": {"initial_state": 1.09, "final_state": 1.99}}, {"atom": "Si143", "place": "2.2 Å into the amorphous SiO₂ from interface 2", "bonds_angstrom": {"O172": 1.591, "O188": 1.608, "O199": 1.618, "O212": 1.624}, "iao_charge": 1.82, "Si 2p shift, eV": {"HSE06": 3.31, "r²SCAN": 3.43, "PBEsol": 3.06}, "parts_of_PBEsol's_shift_eV": {"initial_state": 1.04, "final_state": 2.02}}, {"atom": "O192", "place": "2.1 Å into the amorphous SiO₂ from interface 2", "bonds_angstrom": {"Si146": 1.619, "Si152": 1.619}, "bond_angles_degrees": [131], "iao_charge": -0.93, "O 1s shift, eV": {"HSE06": -0.39, "r²SCAN": -0.4, "PBEsol": -0.42}, "parts_of_PBEsol's_shift_eV": {"initial_state": -0.06, "final_state": -0.36}}], "with_the_defect": [{"charge": "0", "net_spin_moment_mu_B": 0, "Fermi levels at which our DFT code's HSE06 has it lowest of the charges that stayed at the defect, in eV over the valence edge of Si where that layer comes nearest, in a gap of 1.13 eV": [0.0, 1.13], "place": "2.5 Å into the amorphous SiO₂ from interface 2", "new_bonds_angstrom": {"Si143–Si146": 2.31}, "atoms_with_a_hole": [{"atom": "Si146", "which": "1.5 Å from the defect's centre", "place": "2.1 Å into the amorphous SiO₂ from interface 2", "bonds_angstrom": {"O187": 1.609, "O184": 1.621, "O192": 1.643, "Si143": 2.31}, "iao_charge": 1.38, "Si 2p shift, eV": {"HSE06": 2.55, "r²SCAN": 2.62, "PBEsol": 2.34}, "parts_of_PBEsol's_shift_eV": {"initial_state": 0.74, "final_state": 1.6}, "change_eV": {"HSE06": -0.79, "r²SCAN": -0.83, "PBEsol": -0.74}, "parts_of_PBEsol's_change_eV": {"initial_state": -0.35, "final_state": -0.39}, "size_check_eV": 0.0}, {"atom": "Si143", "which": "1.3 Å from the defect's centre", "place": "2.1 Å into the amorphous SiO₂ from interface 2", "bonds_angstrom": {"O172": 1.605, "O188": 1.617, "O212": 1.65, "Si146": 2.31}, "iao_charge": 1.37, "Si 2p shift, eV": {"HSE06": 2.54, "r²SCAN": 2.61, "PBEsol": 2.33}, "parts_of_PBEsol's_shift_eV": {"initial_state": 0.72, "final_state": 1.61}, "change_eV": {"HSE06": -0.77, "r²SCAN": -0.82, "PBEsol": -0.72}, "parts_of_PBEsol's_change_eV": {"initial_state": -0.32, "final_state": -0.4}, "size_check_eV": 0.0}, {"atom": "O192", "which": "2.8 Å from the defect's centre", "place": "2.1 Å into the amorphous SiO₂ from interface 2", "bonds_angstrom": {"Si152": 1.627, "Si146": 1.643}, "bond_angles_degrees": [121], "iao_charge": -0.93, "O 1s shift, eV": {"HSE06": -0.77, "r²SCAN": -0.78, "PBEsol": -0.77}, "parts_of_PBEsol's_shift_eV": {"initial_state": -0.13, "final_state": -0.64}, "change_eV": {"HSE06": -0.38, "r²SCAN": -0.38, "PBEsol": -0.35}, "parts_of_PBEsol's_change_eV": {"initial_state": -0.08, "final_state": -0.27}, "size_check_eV": 0.0}], "near_atoms_angstrom": {"Si143": [-0.48, 1.1, 0.46], "Si146": [1.48, -0.13, 0.42], "O172": [-1.87, 0.8, -0.27], "O187": [1.95, -0.99, -0.86], "O212": [0.21, 2.48, -0.12], "O188": [-0.77, 1.32, 2.04], "O184": [1.69, -0.92, 1.81], "O192": [2.42, 1.22, 0.46], "O168": [-1.56, -2.38, -1.11], "O198": [-1.4, -2.4, 1.56], "Si152": [1.77, 2.7, 0.27], "Si126": [-2.67, 1.2, -1.62], "O204": [-2.02, 0.34, -2.83], "Si134": [1.95, -2.31, -1.76], "O225": [0.58, -2.32, -2.64], "Si153": [-2.27, -2.86, 0.26], "Si133": [-0.91, -2.96, -2.47]}, "PBEsol's initial-state changes of the near atoms' lines, with no hole, eV": {"Si143 2p": -0.32, "Si146 2p": -0.35, "O172 1s": 0.01, "O187 1s": 0.02, "O212 1s": -0.01, "O188 1s": -0.02, "O184 1s": -0.01, "O192 1s": -0.08, "O168 1s": 0.12, "O198 1s": 0.09, "Si152 2p": -0.04, "Si126 2p": 0.0, "O204 1s": -0.05, "Si134 2p": 0.05, "O225 1s": -0.04, "Si153 2p": 0.08, "Si133 2p": 0.02}}], "agreement_of_the_functionals_on_the_changes": {"margin": 0.1, "all methods": {"on_each_atom's_sign": {"agree": 3, "disagree": 0}, "on_each_pair's_order": {"agree": 2, "disagree": 0, "too_close_to_tell": 1}}, "r²SCAN against HSE06": {"on_each_atom's_sign": {"agree": 3, "disagree": 0}, "on_each_pair's_order": {"agree": 2, "disagree": 0, "too_close_to_tell": 1}, "mean_difference": -0.03, "mean_absolute_difference_as_percent_of_the_mean_size": 4.6, "mean_absolute_difference_in_changes_between_atoms_as_percent_of_their_mean_size": 12.2}, "PBEsol against HSE06": {"on_each_atom's_sign": {"agree": 3, "disagree": 0}, "on_each_pair's_order": {"agree": 2, "disagree": 0, "too_close_to_tell": 1}, "mean_difference": 0.0433, "mean_absolute_difference_as_percent_of_the_mean_size": 6.7, "mean_absolute_difference_in_changes_between_atoms_as_percent_of_their_mean_size": 4.9}}, "median minutes for one hole on 32 CPUs, with each functional starting from the last one's orbitals": {"PBEsol": 2.8, "r²SCAN": 3.7, "HSE06": 12.4}, "run_times": ["single points of the ground state in VASP, in PBEsol, then r²SCAN, then HSE06, 2 runs (230 to 231 atoms): 1,434 to 2,155 s each on 32 vCPUs (AMD EPYC).", "single points with a core hole in VASP, in PBEsol, then r²SCAN, then HSE06, 13 runs (230 to 231 atoms): 788 to 1,592 s each on 32 vCPUs (AMD EPYC, Intel Xeon)."]}